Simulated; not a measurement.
{"material": "amorphous Sn₆₇Zr₂₀Ga₈W₅ oxide", "family": "amorphous oxide semiconductors", "design": {"base": "Sn", "second": "Ga", "second_percent": 8, "third": "Zr", "third_percent": 20, "fourth": "W", "fourth_percent": 5}, "nominal_atomic_percent": {"Ga": 2.66, "O": 66.78, "Sn": 22.26, "W": 1.66, "Zr": 6.64}, "method": "One cell of this glass, which learned potentials quenched from the melt and DFT then relaxed. One cell's values scatter about the glass's. Springs kept the hot anions from pairing. So fast a quench leaves more disorder than a real glass has, and the composition may really crystallise or unmix. VASP then calculated the cells in r²SCAN+rVV10 at one k-point, without spin. A cell counts as relaxed if no force is over 0.15 eV/Å. A learned potential proposes how the ions follow a strain or a field, and directions in which it slides are pinned. That can leave one cell's modulus a fifth too high. The moduli are Voigt's averages, an upper bound. Neighbours are counted within 1.32 times the cation's usual distance to its three nearest anions, and their means are over the cations. The mean bond length averages each kind of bond's median. The formation energy is from the elements' crystals and molecules, whose runs had their own cutoff and k-meshes, with no correction. The electrons' responses are plain r²SCAN's. ε∞ is from our DFT code, by perturbation theory on a 3×3×3 mesh, with the cells as VASP had relaxed them. The ions' part of κ is VASP's, with Born charges from a finite field at one k-point. The spectrum is VASP's, of independent electrons on a 3×3×3 mesh, with the empty bands raised by HSE06's shift. Tauc's line is fitted where α is 30,000 to 200,000 per cm, and no gap is given where it ends well below the cells' lowest transitions. The index is at 633 nm, from our DFT code's ε∞, with that spectrum's dispersion.", "check_against_measurements": {"summary": "Against measurements on dense films and bulk glasses of oxides and oxynitrides, this method's mean error, and its root-mean-square error in a change, were: density 1% low and 5% (45 cases); Young's modulus 18% low and 21% (29 cases); index 1% high and 3% (34 cases); dielectric constant κ 3% low and 37% (76 cases); Tauc gap 13% low and 23% (31 cases, and 1 with no value). Over amorphous materials of all sorts, they were 1% high and 2% for 50 bond lengths, and 1% high and 13% for 53 coordination numbers. No formation energy or thermal conductivity was compared. Those cases had ε∞ from VASP's finite field at one k-point, so the index and κ with our DFT code's ε∞ haven't been compared with measurements.", "properties": {"density": {"bar": "met", "least_change_taken_as_resolved": "12%"}, "Young's modulus": {"bar": "missed, with an error in a change of 21% (23% among films), against a bar of 11% and 64% for predicting no change", "least_change_taken_as_resolved": "26%"}, "refractive index": {"bar": "missed, with an error in a change of 4.1% among films, against a bar of 3.5% and 19% for predicting no change", "least_change_taken_as_resolved": "7%"}, "dielectric constant κ": {"bar": "missed, with an error in a change of 37% (45% among films), against a bar of 15% and 90% for predicting no change", "least_change_taken_as_resolved": "57%"}, "mean bond length": {"bar": "missed, with an error in a change of 2.7% among films, against a bar of 2% and 22% for predicting no change", "least_change_taken_as_resolved": "4%"}, "mean coordination number": {"bar": "missed, with an error in a change of 13% (15% among films), against a bar of 10% and 69% for predicting no change", "least_change_taken_as_resolved": "17%"}}}, "atoms_in_the_cell": {"Ga": 2, "O": 65, "Sn": 22, "W": 2, "Zr": 6}, "density_g_per_cm3": 6.55, "youngs_modulus_gpa": 127.064, "mean_coordination": 6.094, "mean_bond_length_angstrom": 2.076, "formation_energy_ev_per_atom": -2.154, "static_dielectric_constant": 17.969, "refractive_index": 2.163, "tauc_gap_ev": 3.226, "bulk_modulus_gpa": 122.892, "shear_modulus_gpa": 47.852, "electronic_dielectric_constant": 4.484, "hse06_gap_between_levels_at_gamma_ev": 3.074, "failures": [], "structure_from_the_learned_potential": {"cubic_cell_side_angstrom": 10.63, "positions_angstrom": {"Ga": [[0.576, 2.12, 5.281], [7.914, 0.295, 9.786]], "O": [[9.408, 2.518, 5.42], [5.673, 1.949, 2.777], [0.333, 3.277, 9.413], [7.212, 4.122, 2.291], [0.118, 2.675, 1.061], [9.972, 4.764, 7.599], [7.874, 7.697, 5.682], [9.717, 1.705, 7.954], [10.403, 0.336, 3.626], [9.229, 9.943, 8.821], [2.471, 6.3, 3.454], [1.784, 9.028, 4.163], [6.336, 5.644, 10.32], [5.471, 7.573, 0.957], [8.803, 10.265, 5.986], [6.483, 8.676, 7.718], [6.938, 2.131, 5.215], [10.381, 8.199, 0.428], [0.679, 5.296, 1.445], [8.398, 6.802, 1.24], [3.368, 1.087, 3.633], [9.665, 8.191, 3.591], [5.814, 10.12, 5.298], [4.903, 6.986, 5.14], [0.575, 2.73, 3.526], [1.621, 1.36, 8.667], [2.947, 3.815, 3.176], [10.542, 8.649, 6.823], [4.114, 6.99, 9.126], [3.808, 9.004, 7.094], [5.024, 3.703, 5.149], [5.084, 9.375, 9.742], [2.669, 4.26, 8.799], [0.319, 5.751, 5.148], [4.265, 1.287, 6.465], [3.157, 5.637, 0.347], [4.478, 8.819, 2.921], [0.763, 6.061, 9.636], [8.289, 2.238, 10.111], [7.666, 4.865, 5.279], [1.697, 9.544, 9.338], [7.475, 9.046, 0.004], [9.454, 4.902, 3.335], [4.019, 1.021, 9.007], [5.641, 5.875, 7.697], [7.107, 9.416, 2.653], [7.744, 3.311, 7.607], [3.93, 0.249, 1.209], [1.387, 0.357, 1.492], [7.137, 6.842, 3.458], [5.172, 3.357, 0.518], [9.365, 0.109, 1.035], [2.629, 2.569, 0.452], [8.343, 7.176, 8.758], [8.822, 4.701, 10.083], [1.608, 3.218, 6.396], [6.564, 0.718, 0.441], [0.883, 0.463, 6.056], [3.131, 5.36, 6.175], [6.979, 0.629, 8.079], [1.97, 6.989, 7.666], [4.899, 5.598, 2.587], [8.537, 2.013, 2.535], [2.592, 8.406, 1.034], [4.991, 3.42, 8.071]], "Sn": [[0.929, 4.779, 3.318], [0.016, 9.479, 4.942], [3.962, 7.07, 6.977], [6.266, 4.264, 6.646], [1.204, 5.237, 6.941], [8.234, 3.38, 4.0], [6.994, 2.529, 1.092], [3.886, 2.453, 2.002], [6.193, 8.416, 4.333], [6.672, 5.949, 1.707], [2.546, 0.56, 10.316], [2.712, 9.954, 2.74], [8.494, 8.668, 7.333], [5.145, 1.32, 4.67], [3.618, 6.975, 1.898], [1.552, 4.284, 10.629], [8.899, 6.439, 4.511], [8.867, 8.782, 1.666], [3.98, 5.19, 4.344], [5.685, 9.659, 1.104], [8.171, 1.416, 6.649], [9.565, 6.579, 10.254]], "W": [[9.31, 3.489, 8.815], [10.321, 1.313, 2.055]], "Zr": [[4.654, 4.803, 9.557], [0.351, 10.57, 7.968], [5.086, 10.315, 7.802], [2.142, 7.581, 9.71], [6.255, 7.626, 9.455], [3.156, 2.458, 7.703]]}}, "structure_relaxed_by_dft": {"cubic_cell_side_angstrom": 10.606, "positions_angstrom": {"Ga": [[0.585, 2.096, 5.253], [7.916, 0.278, 9.777]], "O": [[9.394, 2.512, 5.397], [5.662, 1.94, 2.772], [0.336, 3.275, 9.386], [7.197, 4.113, 2.284], [0.112, 2.682, 1.041], [9.931, 4.743, 7.558], [7.856, 7.683, 5.664], [9.703, 1.697, 7.919], [10.389, 0.34, 3.63], [9.228, 9.904, 8.8], [2.46, 6.301, 3.461], [1.787, 9.002, 4.147], [6.323, 5.631, 10.303], [5.449, 7.558, 0.954], [8.797, 10.237, 5.967], [6.46, 8.653, 7.68], [6.924, 2.112, 5.179], [10.388, 8.161, 0.386], [0.677, 5.298, 1.451], [8.399, 6.78, 1.252], [3.343, 1.087, 3.624], [9.653, 8.163, 3.568], [5.804, 10.106, 5.29], [4.896, 6.98, 5.15], [0.577, 2.714, 3.489], [1.616, 1.368, 8.651], [2.938, 3.812, 3.192], [10.517, 8.601, 6.797], [4.084, 6.986, 9.12], [3.769, 9.017, 7.077], [5.027, 3.712, 5.145], [5.072, 9.364, 9.717], [2.654, 4.252, 8.784], [0.324, 5.744, 5.144], [4.256, 1.289, 6.448], [3.14, 5.627, 0.358], [4.472, 8.796, 2.933], [0.741, 6.017, 9.6], [8.287, 2.221, 10.086], [7.659, 4.859, 5.278], [1.702, 9.531, 9.324], [7.47, 9.012, 10.606], [9.437, 4.881, 3.325], [4.02, 1.046, 8.993], [5.629, 5.886, 7.704], [7.102, 9.394, 2.647], [7.708, 3.288, 7.592], [3.929, 0.253, 1.206], [1.38, 0.363, 1.482], [7.117, 6.82, 3.454], [5.157, 3.35, 0.517], [9.352, 0.096, 1.025], [2.62, 2.563, 0.459], [8.316, 7.149, 8.729], [8.772, 4.67, 10.053], [1.607, 3.214, 6.364], [6.549, 0.716, 0.442], [0.913, 0.446, 6.04], [3.125, 5.355, 6.183], [6.976, 0.619, 8.064], [1.94, 6.99, 7.667], [4.889, 5.574, 2.59], [8.512, 1.99, 2.523], [2.572, 8.397, 1.054], [4.977, 3.431, 8.045]], "Sn": [[0.93, 4.776, 3.318], [0.021, 9.442, 4.928], [3.933, 7.082, 6.98], [6.259, 4.285, 6.643], [1.196, 5.229, 6.942], [8.208, 3.367, 3.989], [6.984, 2.524, 1.081], [3.878, 2.461, 2.005], [6.182, 8.403, 4.323], [6.658, 5.939, 1.704], [2.554, 0.567, 10.292], [2.71, 9.926, 2.724], [8.477, 8.643, 7.315], [5.128, 1.317, 4.655], [3.608, 6.954, 1.898], [1.539, 4.268, 0.015], [8.879, 6.42, 4.5], [8.873, 8.763, 1.649], [3.975, 5.198, 4.353], [5.682, 9.635, 1.101], [8.149, 1.406, 6.616], [9.524, 6.536, 10.223]], "W": [[9.29, 3.46, 8.782], [10.306, 1.322, 2.054]], "Zr": [[4.635, 4.797, 9.538], [0.363, 10.544, 7.945], [5.078, 10.306, 7.779], [2.084, 7.569, 9.721], [6.226, 7.606, 9.419], [3.143, 2.466, 7.678]]}}, "run_times": ["r²SCAN response to a field in our DFT code, 4 runs (97 to 100 atoms): 28 to 32 s each on one H100."]}